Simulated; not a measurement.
{"step": "SiH4* → SiH3* + H*", "covered_by": "PF3*, 3 in the cell, or 2.9 a nm²", "face": "δ-Ni₂Si(100)", "about": "Part of a network of reactions for the thermal atomic layer deposition of Ni2Si on itself. The slab was cut from the crystal at rev-vdW-DF2's lattice (a = 5.016, b = 3.715, c = 7.040 Å), and is 6.9 Å thick, with its lowest 44% of atoms held and Ni outermost. In rev-vdW-DF2 it had the lowest surface energy, by only 1 to 3%, of 57 endings of 9 low-index faces that aren't polar, each in its smallest cell, at chemical potentials midway between those of the film's equilibria with its two neighbouring solids. In rev-vdW-DF2's tests of this slab with Cl, CO and an adatom, a finer k-mesh than the energies' moved an energy of adsorption by up to 0.007 eV (0.5%), a wider cell (where the site was the same) by 0.009 eV (0.7%), and more held layers by 0.07 eV (5.0%), where the percentages are of those energies' mean size. The film is taken to be this form of the crystal, though it may grow in another, or be amorphous.", "method": "Plane-wave PAW DFT in our DFT code. rev-vdW-DF2 made the structures and vibrations, from starts that learned potentials proposed, and r²SCAN+rVV10, optB88-vdW and RPBE are single points on those structures. optB88-vdW is close kin to rev-vdW-DF2, so their agreement shows little. RPBE has no dispersion, so it binds large fragments too weakly, to the slab and to each other. A star marks what is adsorbed. Energies are electronic, with no zero-point energy unless they say so. PET-MAD ran with D3 dispersion. The slab is Ni48Si24, with its lowest 32 atoms held, in a cell of 1.05 nm² by 22.5 Å, with a dipole correction. Its k-mesh is 2×2 shifted for structures and 3×3 for energies, which are extrapolated from a Gaussian smearing of 0.2 eV. Each energy had a search for lower electronic states. rev-vdW-DF2's also tested for a magnet, and the other methods have spin only where it found one. In a bond or a structure the slab's atoms are marked (s) and the layer's (l), and z is from the slab's highest atom under the layer alone. Atoms count as bonded within 1.22 times the sum of their covalent radii plus 0.1 Å, and hollows of different stacking aren't told apart. Wavenumbers are with the slab held still, so by the reduced mass the stretch of a bond to one of its atoms is too low, by up to about half where that atom is much the lighter. The layer is held still too, so the stretch of a heavy atom's bond to one of its light atoms can be several times too low. The layer's copies are spectators, and whatever the equation names is added to them. Every structure has that same count, which stay whole on the slab but are arranged anew, and its energy is taken against the layer alone, as its own search arranged it, which needn't be the lowest way. What is added can squeeze the spectators into the rest of a small cell, which can cost more than on a wide face at this coverage. Only a metal atom that is added, bare or in a complex, may bond to spectators, and not if one of its ligands is their like. Any other bond to one counts as another species, and so as another step. Whether such a layer would form, or last at a process's temperature, isn't tested here. Each reactant and product is at its lowest found, in a cell of its own with the whole layer. But SiH4* was sought by landing the free molecule, so a lower form may lie behind a barrier. A path may pass through such a form, and the values still count from the given one.", "the_layer_alone_in_rev-vdW-DF2": {"copies_by_their_bonds": {"P to 1 Ni": 3}}, "search": "The learned potential PET-MAD began 18 scans and 40 guesses with the bonds half made, tried tops in 64 further arrangements of the spectators, and refined the lowest. DFT tried 2 of its lowest paths, and a lower one may exist. Moves between sites, of the spectators too, are taken to be faster than the step.", "known_errors": ["Against 15 barriers of small molecules on Ru, Rh, Ir and NiAl, derived from measurements (three are those of functionals that match molecular beams, one of them RPBE), the mean absolute error was 0.41 eV (46% of the mean size) in rev-vdW-DF2, 0.50 (55%) in r²SCAN+rVV10, 0.35 (39%) in optB88-vdW and 0.16 (18%) in RPBE. On average rev-vdW-DF2 put the 7 from the gas 0.56 eV (77%) too low, the 5 splittings on the surface 0.29 eV (31%) too low and the 3 recombinations 0.28 eV (22%) too high. In rev-vdW-DF2, 29 differences between them of over 0.2 eV (0.87 on average) were 58% off, and 86% had the right sign. So rev-vdW-DF2 missed our pass mark (0.2 eV and 25%, with differences under 50% off and 85% right in sign). RPBE met it. Trends between faces are barely tested. No measured case had a halogen, a precursor or a large ligand, or was on Mo or a silicide.", "That check is of clean faces. Among spectators only two values were checked, water's binding among O on Ru and CO's barrier to burning among O on Rh (with 0.44 of a layer, against the measured 0.5), and the mean absolute error was 0.18 eV (20% of the mean size) in rev-vdW-DF2, 0.33 (37%) in r²SCAN+rVV10, 0.18 (21%) in optB88-vdW and 0.27 (30%) in RPBE. These are too few for a pass.", "A lower arrangement may exist. A fragment that is no step's reactant has seldom had such a start.", "Of 161 random states and tops on covered faces, a search twice as long from another seed found one lower by over 0.1 eV for 29 (18%), by 1.12 eV at most, and only a higher one for 25. It found one for 1 of the 2 that had none.", "In 14 random cases with no spin in the narrower cells, VASP's r²SCAN+rVV10 gave the saddles' heights over their two ends within 0.008 eV of this program's on average (1.0% of their mean size), and 0.04 eV at worst."], "outcome": "The top is a saddle that was converged on DFT's forces, with a negative curvature along its mode. DFT relaxations from its two sides gave the structures before and after it. Those could stop at 0.05 eV/Å, so either may be a shelf and no true minimum.", "top_above_the_reactants_eV": {"covered": {"rev-vdW-DF2": 0.02, "r²SCAN+rVV10": 0.01, "optB88-vdW": 0.03, "RPBE": 0.02, "range": "0.02 eV, of values near zero (0.02 eV without RPBE)"}, "clean": {"rev-vdW-DF2": 0.1, "r²SCAN+rVV10": 0.15, "optB88-vdW": 0.09, "RPBE": 0.02}}, "top_above_the_free_molecule_eV": {"covered": {"rev-vdW-DF2": -1.63, "r²SCAN+rVV10": -1.93, "optB88-vdW": -1.52, "RPBE": -0.85, "range": "1.08 eV, 73% of their mean size (0.41 eV without RPBE)", "signs": "agree"}, "clean": {"rev-vdW-DF2": -1.6, "r²SCAN+rVV10": -1.86, "optB88-vdW": -1.46, "RPBE": -1.08}}, "top_above_the_products_eV": {"covered": {"rev-vdW-DF2": 0.28, "r²SCAN+rVV10": 0.3, "optB88-vdW": 0.19, "RPBE": 0.25, "range": "0.11 eV, 43% of their mean size (0.11 eV without RPBE)"}, "clean": {"rev-vdW-DF2": 0.55, "r²SCAN+rVV10": 0.67, "optB88-vdW": 0.39, "RPBE": 0.4}}, "reaction_energy_eV": {"covered": {"rev-vdW-DF2": -0.27, "r²SCAN+rVV10": -0.3, "optB88-vdW": -0.16, "RPBE": -0.23, "range": "0.14 eV, 58% of their mean size (0.14 eV without RPBE)", "signs": "agree"}, "clean": {"rev-vdW-DF2": -0.44, "r²SCAN+rVV10": -0.53, "optB88-vdW": -0.3, "RPBE": -0.38}}, "rise_of_the_top_from_the_clean_face_eV": {"rev-vdW-DF2": -0.03, "r²SCAN+rVV10": -0.07, "optB88-vdW": -0.07, "RPBE": 0.23, "range": "0.30 eV, of values near zero (0.04 eV without RPBE)", "signs": "differ, but only by RPBE's"}, "entrance": "PET-MAD pressed the molecule through the layer onto the slab and lifted it off in several ways, and DFT relaxed only the highest point of the lowest one or two, with the height of its centre held and springs that keep its bonds from stretching far, which can raise it. A point whose layer then moved by over 0.8 Å is passed over, so the easiest way in may be lower. It lay 5.2 Å from the slab, and at -0.09 eV against the free molecule in rev-vdW-DF2. So no clear barrier over the gas was seen, but the potential may hide one further in. The layer moved by up to 0.5 Å in that relaxation, so a point further in may lie higher.", "rates": {"about": "By transition-state theory, at kT/h over the highest in free energy of the top and the two sides, with no tunnelling, diffusion or count of equivalent paths. Where two fragments meet, a constant is per site, and is to be multiplied by both coverages. The adsorbate's atoms vibrate harmonically on a rigid slab, with imaginary modes and those under 50 cm⁻¹ raised to that, which understates the entropy of what is loosely bound. They leave out the layer's own vibrations and the entropy of its arrangements.", "°C": [200, 300, 400], "forward": {"rev-vdW-DF2_zero_point_change_to_the_top_eV": -0.04, "rev-vdW-DF2_prefactor_over_the_top_at_300_°C_per_s": "8.1e+12", "log10_rate_constant_per_s": {"rev-vdW-DF2": [13.0, 13.1, 13.1], "r²SCAN+rVV10": [13.0, 13.1, 13.1], "optB88-vdW": [13.0, 13.0, 13.0], "RPBE": [13.0, 13.1, 13.1], "range": [0.0, 0.1, 0.1], "range_without_RPBE": [0.0, 0.1, 0.1]}}, "backward": {"rev-vdW-DF2_zero_point_change_to_the_top_eV": -0.01, "rev-vdW-DF2_prefactor_over_the_top_at_300_°C_per_s": "1.6e+13", "log10_rate_constant_per_s": {"rev-vdW-DF2": [10.1, 10.7, 11.2], "r²SCAN+rVV10": [9.8, 10.5, 11.0], "optB88-vdW": [11.2, 11.6, 11.9], "RPBE": [10.5, 11.0, 11.4], "range": [1.4, 1.1, 0.9], "range_without_RPBE": [1.4, 1.1, 0.9]}}, "from_the_gas": {"about": "Of an ideal gas that is trapped at every collision, and then either leaves or takes this step, on 15 sites a nm². It assumes a free way to where the path begins, which may be a ready hole in the layer, so the real chance may be orders of magnitude lower.", "collisions_per_site_and_s_at_10_Pa": [14000.0, 13000.0, 12000.0], "log10_chance_per_collision_if_the_way_in_is_free": {"rev-vdW-DF2": [0.0, 0.0, 0.0], "r²SCAN+rVV10": [0.0, 0.0, 0.0], "optB88-vdW": [0.0, 0.0, 0.0], "RPBE": [0.0, 0.0, 0.0], "range": [0.0, 0.0, 0.0], "range_without_RPBE": [0.0, 0.0, 0.0]}}}, "in_rev-vdW-DF2": {"apart": {"SiH4*": "Si to 2 Ni; H to 1 Ni (×2)", "H*": "H to 2 Ni", "SiH3*": "Si to 3 Ni and 1 Si; H to 1 Ni (×2)"}, "along_the_path": {"before": {"eV_against_the_top_on_the_structures_mesh": -0.01, "parting_Si1–H3_Å": 1.79, "bonded": "Si to 2 Ni; H to 1 Ni (×2)"}, "top": {"eV_against_the_top_on_the_structures_mesh": 0.0, "parting_Si1–H3_Å": 2.06, "bonded": "Si to 2 Ni; H to 1 Ni (×2)"}, "after": {"eV_against_the_top_on_the_structures_mesh": -0.01, "parting_Si1–H3_Å": 2.29, "bonded": "Si to 2 Ni; H to 1 Ni and 1 Si; H to 1 Ni"}}, "at_the_top": {"bonds_to_the_slab_Å": {"Si1–Ni(s)": [2.28, 2.3], "H3–Ni(s)": [1.54], "H5–Ni(s)": [1.59]}, "own_bonds_Å": {"Si1–H2": 1.49, "Si1–H4": 1.49, "Si1–H5": 1.69}, "bader_charge_e": 0.07, "bader_charges_e": {"Si1": 2.03, "H2": -0.63, "H3": -0.23, "H4": -0.63, "H5": -0.47}, "work_function_eV": {"the_layer_alone": 5.45, "with_it": 5.39}, "wavenumbers_cm-1": "299i 120 199 318 385 441 528 686 727 924 1168 1573 1705 2169 2177", "to_the_nearest_spectators_Å": ["H3–F(l) 3.42", "Si1–P(l) 4.10", "Si1–P(l) 4.10"], "structure_Å": "Si1 0.00 0.00 1.66; H2 1.06 -0.65 2.49; H3 1.29 1.36 0.82; H4 -0.70 1.02 2.49; H5 -1.16 -1.22 1.60; Ni(s) 0.65 0.69 -0.41; Ni(s) -1.09 -1.15 0.01; F(l) 3.08 3.25 3.05; P(l) 1.11 -3.93 2.00; P(l) -3.99 0.90 2.00"}}, "run_times": ["a search for a fragment's layers with the learned potential PET-MAD (120 atoms): 4,139 s on 16 vCPUs (AMD EPYC).", "anneals by molecular dynamics, and relaxations with a learned potential, and not DFT (84 atoms): 119 s on one shared H100.", "relaxations with a learned potential, and not DFT (84 atoms): 1 s on one shared H100.", "rev-vdW-DF2 relaxation of a slab in our DFT code, 5 runs (84 atoms): 105 to 200 s each on 16 vCPUs (AMD EPYC).", "rev-vdW-DF2 single point on a slab in our DFT code, with a search for lower electronic states, 3 runs (84 to 89 atoms): 38 to 391 s each on 16 vCPUs (AMD EPYC).", "a search for a fragment's poses with the learned potential PET-MAD (77 atoms): 276 s on 16 vCPUs (AMD EPYC).", "a search for a step's saddles with the learned potential PET-MAD, 2 runs (77 to 89 atoms): 528 to 1,377 s each on 16 vCPUs (AMD EPYC, Intel Xeon).", "a search for a fragment's poses among spectators with the learned potential PET-MAD (89 atoms): 761 s on 16 vCPUs (AMD EPYC).", "rev-vdW-DF2 search for a saddle and its ends in our DFT code, with the learned potential PET-MAD choosing the steps (89 atoms): 507 s on 16 vCPUs (AMD EPYC).", "r²SCAN+rVV10 single point on a slab in our DFT code, with a search for lower electronic states, 2 runs (84 to 89 atoms): 166 to 178 s each on 16 vCPUs (AMD EPYC).", "optB88-vdW single point on a slab in our DFT code, with a search for lower electronic states, 2 runs (84 to 89 atoms): 47 to 66 s each on 16 vCPUs (AMD EPYC).", "RPBE single point on a slab in our DFT code, with a search for lower electronic states, 2 runs (84 to 89 atoms): 41 to 46 s each on 16 vCPUs (AMD EPYC).", "rev-vdW-DF2 force constants of an adsorbate by finite differences in our DFT code (89 atoms): 776 s on 16 vCPUs (Intel Xeon)."]}